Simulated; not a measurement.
{"formula": "PdPt3", "space_group": "Cmmm", "property": "electric field gradients and quadrupole couplings", "method": {"name": "r²SCAN", "program": "dft", "known_error": "In our tests on 74 crystals, none a known magnet or with a U, 83 quadrupole couplings lay typically 10% from the measured ones, but small ones can be far off, and in four salts with nearly degenerate d orbitals Fe's Mössbauer splittings were mostly 1.6 to 3 times too large."}, "notes": ["Spin–orbit coupling is left out, which can move the gradients at and beside Pt. In our tests it moved some heavy elements' by next to nothing, and Bi's in Bi₂Se₃ by over half.", "The gradients are those of the magnetic state, whose order, uneven filling of the orbitals or slight distortion can give a site a gradient or an asymmetry that the structure's symmetry forbids."], "caution": "Some of these results are doubtful; see the notes after them.", "structure": {"cell": {"a": 5.571, "b": 7.857, "c": 2.773}, "sites": [["Pd", "2a", 0, 0, 0], ["Pt", "2b", 0.5, 0, 0], ["Pt", "4f", 0.25, 0.25, 0.5]], "relaxed_in": "r²SCAN", "starting_structure": "a calculated one from the Alexandria database"}, "values": {"sites": null}, "ground_state": {"method": "r²SCAN", "program": "dft", "energy_above_hull_meV_per_atom": 0, "magnetic_order": "ferromagnetic", "kind_of_order_is_decided_in_this_method": false}, "notes_on_the_results": {"notes": ["The gradients are for atoms at rest. Vzz is the tensor's principal value of largest size, in 10²¹ V/m², and η its asymmetry. A site's number counts its element's sites in the structure's order. None is given as a value, since a gradient at Pt didn't settle.", "At Pt1, Vzz = +0.56 along b and η = 0.78. A coarser mesh of k-points changes it by 23%.", "The gradient at Pt2 didn't settle, since its Vzz of about −0.26 changes by 0.12 on a coarser mesh of k-points.", "By Löwdin's projections, Pt1's d orbitals hold 8.92 electrons, and dxy + dx²−y² − (dxz + dyz)/2 − dz² is +0.03, with z along the axis of Vzz. These counts move charge from anions to cations, so they compare only between sites with like neighbours, and to about 0.03 electron. A positive imbalance makes Vzz more positive, but uneven p orbitals, which aren't counted, often outweigh it.", "Vzz at other sites: Pd +1.15.", "At another element's site that isn't called unsure, a coarser mesh of k-points may change the gradient by up to a quarter, or by 0.04 × 10²¹ V/m² where it is small.", "The remaining notes are on the crystal's structure and ground state.", "The magnetic order is undecided, since the lowest states are too close to rank with confidence. DFT often gives a metal weak moments that the real one lacks, so this one's may not be real.", "The moments vanish in a run with spin–orbit coupling, so the magnetic order that is given may exist only without it."]}, "run_times": {"this_property": ["r²SCAN single point with electric field gradients, 2 runs (4 atoms, spin-polarised, 800 eV cutoff): 2.2 min (6,750 k-points) and 6.1 min (16,000 k-points) on 16 vCPUs (Intel Xeon).", "r²SCAN single point (4 atoms, 3,264 k-points, spin-polarised): 56 s on 16 vCPUs (Intel Xeon).", "Together these used 2.5 vCPU-hours."]}}